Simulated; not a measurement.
{"formula": "ZrVB4", "space_group": "Pbam", "property": "Bader charges", "method": {"name": "r²SCAN, with Bader's analysis of the density", "program": "our DFT code", "known_error": "In our tests on over 100 crystals, our DFT code's and VASP's mean charges of an element differed by 0.01 e in the median, and by about 0.3 e at most, in perchlorates, where our DFT code's match a calculation with all the electrons."}, "notes": ["Sites are numbered by element in the order of the structure's list, and are given only where an element's atoms differ by 0.05 e or more.", "A Bader charge is not an oxidation state: in a salt it's usually smaller, and in an alloy it also counts how the atoms share the space.", "Our own script averages the atoms' charges, and gives any maximum of the density on a bond between two like atoms of a non-metal or metalloid to those atoms.", "Electrons between the atoms, as in an electride, count as an atom's unless the density has a maximum there."], "caution": "The crystal's structure or ground state is in some doubt; see the notes after the results.", "structure": {"cell": {"a": 5.854, "b": 11.299, "c": 3.367}, "sites": [["Zr", "4g", 0.1263, 0.1495, 0], ["V", "4g", 0.1293, 0.416, 0], ["B", "4h", 0.0225, 0.6947, 0.5], ["B", "4h", 0.1158, 0.5482, 0.5], ["B", "4h", 0.132, 0.9675, 0.5], ["B", "4h", 0.2095, 0.8129, 0.5]], "relaxed_in": "r²SCAN", "starting_structure": "a calculated one from the Alexandria database"}, "values": {"mean_charges_e": {"Zr": 1.81, "V": 1.09, "B": -0.72}, "charges_of_unlike_sites_e": {"B1": -0.7, "B2": -0.81, "B3": -0.68, "B4": -0.7}, "mean_basin_volumes_Å3": {"Zr": 12.0, "V": 8.7, "B": 8.8}}, "ground_state": {"method": "r²SCAN", "program": "our DFT code", "energy_above_hull_meV_per_atom": 82, "magnetic_order": "antiferromagnetic", "kind_of_order_is_decided_in_this_method": false}, "notes_on_the_results": {"notes": ["The remaining notes are on the crystal's structure and ground state.", "Another structure of this formula, one built by analogy with a form of ZrTaB₄, in space group P6/mmm, lies 36 meV per atom below the crystal.", "The magnetic order is undecided, since the lowest states are too close to rank with confidence. DFT often gives a metal weak moments that the real one lacks, so this one's may not be real."]}, "run_times": {"this_property": ["Our DFT code, r²SCAN single point with Bader charges (24 atoms, 396 k-points, spin-polarised): 2.3 min on 16 vCPUs (Intel Xeon)."]}}